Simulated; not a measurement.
{"formula": "Pu3Au4Zn2", "space_group": "C2/m", "property": "Bader charges", "method": {"name": "r²SCAN, with Bader's analysis of the density", "program": "our DFT code", "known_error": "In our tests on over 100 crystals, our DFT code's and VASP's mean charges of an element differed by 0.01 e in the median, and by about 0.3 e at most, in perchlorates, where our DFT code's match a calculation with all the electrons."}, "notes": ["Sites are numbered by element in the order of the structure's list, and are given only where an element's atoms differ by 0.05 e or more.", "A Bader charge is not an oxidation state: in a salt it's usually smaller, and in an alloy it also counts how the atoms share the space.", "Our own script averages the atoms' charges, and gives any maximum of the density on a bond between two like atoms of a non-metal or metalloid to those atoms.", "Electrons between the atoms, as in an electride, count as an atom's unless the density has a maximum there.", "The values leave out spin–orbit coupling.", "The remaining notes are on the crystal's structure and ground state.", "A partly filled 5f shell has several states in r²SCAN, and a calculation can end in one that is up to 0.1 eV per atom above the lowest, with another gap and another ranking of the magnetic orders. In our tests, r²SCAN's volumes for metals with moments on plutonium ran from 6% too small to 10% too large.", "The ground state's moments on plutonium are the spins alone, without the orbital moments that spin–orbit coupling brings. The real moments on plutonium, and their order, may be quite different, and in many such metals they vanish.", "DFT can miss strong correlation in the 5f bands of plutonium, so the real states at the Fermi level may be quite different.", "r²SCAN can give a metal moments that are too large, or that the real one lacks, and can choose the wrong order."], "caution": "The crystal's structure or ground state is in some doubt; see the notes after the results.", "values": {"mean_charges_e": {"Pu": 1.39, "Au": -1.08, "Zn": 0.08}, "charges_of_unlike_sites_e": {"Pu1": 1.45, "Pu2": 1.36, "Au1": -1.13, "Au2": -1.04}, "mean_basin_volumes_Å3": {"Pu": 21.0, "Au": 24.9, "Zn": 15.5}}, "structure": {"cell": {"a": 10.703, "b": 4.614, "c": 8.792, "beta": 117}, "sites": [["Pu", "2a", 0, 0, 0], ["Pu", "4i", 0.3485, 0, 0.322], ["Au", "4i", 0.0767, 0, 0.3994], ["Au", "4i", 0.2849, 0, 0.933], ["Zn", "4i", 0.3572, 0, 0.6872]], "relaxed_in": "r²SCAN", "starting_structure": "a calculated one from the Open Quantum Materials Database"}, "ground_state": {"method": "r²SCAN", "program": "our DFT code", "energy_above_hull_meV_per_atom": 0, "magnetic_order": "antiferromagnetic"}, "notes_on_the_results": {"notes": ["The remaining notes are on the crystal's structure and ground state.", "In its magnetic order, a distortion strains the crystal by up to 0.3% and shifts atoms by up to 0.02 Å, which is averaged out in the structure that is given."]}, "run_times": {"this_property": ["Our DFT code, r²SCAN single point with Bader charges (18 atoms, 288 k-points, spin-polarised): 50 min on 16 vCPUs (Intel Xeon)."]}}